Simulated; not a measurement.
{"formula": "Cs3BeCl5", "space_group": "I4/mcm", "property": "refractive index and optical absorption", "method": {"name": "r²SCAN+rVV10 by independent particles, moved to HSE06's gap, without excitons, local fields, phonons or spin–orbit coupling", "program": "dft", "known_error": "In our tests on 54 crystals with direct gaps over 1.2 eV, it missed the refractive index measured below the gap by 3% on average, while Abbe numbers were about a quarter too high, and absorption near the edge was often only half the measured."}, "notes": ["The onsets rest on HSE06's gap, which is too narrow in such halides, and leave out excitons, which lower a real edge and so take back part of that error. In our tests on five, that gap lay from 1.5 eV under the measured edge of absorption to 0.3 above it.", "The remaining notes are on the crystal's structure and ground state.", "The gap of a halide in r²SCAN+rVV10 is typically 25 to 35% too narrow, by our tests."], "structure": {"cell": {"a": 9.078, "c": 13.807}, "sites": [["Cs", "4a", 0, 0, 0.25], ["Cs", "8h", 0.1671, 0.6671, 0], ["Be", "4b", 0, 0.5, 0.25], ["Cl", "4c", 0, 0, 0], ["Cl", "16l", 0.1298, 0.6298, 0.3346]], "relaxed_in": "r²SCAN+rVV10", "starting_structure": "a calculated one from the Alexandria database"}, "values": {"refractive_index_at_long_wavelengths": 1.65, "electronic_permittivity": 2.72, "refractive_index_at_589_nm": 1.67, "birefringence_at_long_wavelengths": 0.001, "birefringence_at_589_nm": 0.001, "abbe_number": 53, "onset_of_direct_absorption_at_1_per_μm_eV": 6.81, "onset_above_band_gap_eV": 0.11, "onset_of_direct_absorption_at_10_per_μm_eV": 7.59, "direct_absorption_at_589_nm_per_μm": 0, "efficiency_of_an_ideal_solar_cell_0.5_μm_thick_by_direct_absorption_percent": 0.0}, "ground_state": {"method": "r²SCAN+rVV10", "program": "dft", "energy_above_hull_meV_per_atom": 3, "magnetic_order": "none"}, "notes_on_the_results": {"notes": ["Every transition is moved up by 0.72 eV, which makes the least direct gap 6.70 eV, as in HSE06. That is also its band gap.", "The transition across r²SCAN+rVV10's least direct gap, at Γ, is allowed: its Kane energy 2|p|²/m is 2.43 eV, as a mean over polarisations (2.4 across c and 2.5 along c). That is summed over the 3 transitions within about 0.03 eV of the lowest.", "The polarisations' onsets lie close together: their spread, from where one reaches 1 per μm to where all do, is 0.01 eV.", "Up to 14 eV, the mean ε₂, smoothed by 0.1 eV, has peaks of 3.9 at 8.9 eV and 3.7 at 10.4 eV."]}, "run_times": {"this_property": ["HSE06 single point with band energies (18 atoms, 2×2×2 k-mesh, bands at 2 k-points): 14 s on 16 vCPUs (AMD EPYC).", "r²SCAN+rVV10 single point with independent-particle optics (18 atoms, 3×3×3 k-mesh, 171 bands, k·p interpolation between the k-points): 56 s on 4 vCPUs (AMD EPYC).", "r²SCAN+rVV10 single point with independent-particle optics (18 atoms, 3×3×3 k-mesh, 1 k-point for the optics, 61 empty bands): 38 s on 4 vCPUs (AMD EPYC).", "Together these used 10 vCPU-minutes."]}}